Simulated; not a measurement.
{"formula": "KLiFeCl4", "space_group": "P2_1", "property": "orbital make-up of the electronic states", "method": {"name": "r²SCAN+U+rVV10 (U = 2.5 eV on Fe), with Löwdin's projections of the states", "program": "our DFT code", "known_error": "In our tests on eleven compounds of Cr to Ni, VASP's U, which acts on other orbitals than our DFT code's, gave the d states 1 to 9 points more of the valence edge, in one made the lowest empty state another band's, and moved the d states' centre up by up to 0.4 eV and the anion's p down by up to 0.6 in the five where those were compared, while another choice of orbitals often changes a share by 10 to 60% of itself."}, "notes": ["Our DFT code projects the states on free atoms' orbitals, made orthogonal by Löwdin's method, and our own script averages over energy, so counts and shares are approximate.", "A shell's centre is the mean energy of the middle 80% of its filled states, over all its element's atoms, and its marks are the means around their 10% and 90% points. Its count includes its share of the bonds, so a formally empty shell has one too.", "Energies are from the valence-band top, and states are counted down to −12 eV, or −17 for K 3p and Cl 3p. A shell may have gaps between its marks, so its centre is a mean and needn't be a level. Weight in a distant band can pull a mark far out, and the centre too.", "The U lowers the filled states of the shell that it acts on and raises the empty ones, so these figures depend on its size.", "The shares of the highest filled and the lowest empty state are means over any states that are degenerate with them. Those within 0.3 eV can differ, since a flatter band nearby can outweigh that state.", "The rest of the states lies in shells that aren't named, such as most elements' outer s, or in no orbital, as between the atoms. Most metals' empty p shells aren't projected on, so their neighbours' counts and shares take in part of that weight.", "The remaining notes are on the crystal's structure and ground state.", "In our tests on five chlorides and bromides, the gap in r²SCAN with a U was up to 1.5 eV too narrow.", "r²SCAN+U+rVV10 can choose the wrong magnetic order, or give one to a crystal that really has none.", "With a U, an order of the d orbitals can distort a crystal far more than it really does."], "caution": "The crystal's structure or ground state is in some doubt; see the notes after the results.", "structure": {"cell": {"a": 6.053, "b": 6.176, "c": 8.775, "beta": 103.57}, "sites": [["K", "2a", 0.2078, 0, 0.445], ["Li", "2a", 0.2086, 0.8681, 0.8837], ["Fe", "2a", 0.2949, 0.3617, 0.1061], ["Cl", "2a", 0.0208, 0.0271, 0.0881], ["Cl", "2a", 0.1185, 0.494, 0.3198], ["Cl", "2a", 0.4131, 0.6859, 0.7062], ["Cl", "2a", 0.4599, 0.1871, 0.8916]], "relaxed_in": "r²SCAN+U+rVV10 (U = 2.5 eV on Fe)", "starting_structure": "a calculated one from the Alexandria database"}, "values": {"filled_shells": {"K 3p": {"electrons_per_atom": 6.0, "centre_eV": -12.37, "lower_mark_eV": -12.4, "upper_mark_eV": -12.3}, "Fe 3d": {"electrons_per_atom": 6.2, "centre_eV": -3.46, "lower_mark_eV": -5.1, "upper_mark_eV": -0.3}, "Cl 3p": {"electrons_per_atom": 5.7, "centre_eV": -2.32, "lower_mark_eV": -4.1, "upper_mark_eV": -1.1}}, "shares_within_0.3_eV_of_the_valence_band_top_percent": {"Fe 3d": 81, "Cl 3p": 18, "the rest": 1}, "shares_within_0.3_eV_of_the_conduction_band_bottom_percent": {"Fe 3d": 91, "Cl 3p": 5, "the rest": 4}, "shares_of_the_highest_filled_state_percent": {"Fe 3d": 78, "Cl 3p": 22, "the rest": 1}, "shares_of_the_lowest_empty_state_percent": {"Fe 3d": 87, "Cl 3p": 5, "the rest": 9}}, "ground_state": {"method": "r²SCAN+U+rVV10", "program": "our DFT code", "energy_above_hull_meV_per_atom": 67, "magnetic_order": "antiferromagnetic"}, "notes_on_the_results": {"notes": ["The highest energy at which K 3p holds most of the states is −12.26 eV, and the next band begins 6.90 eV above that.", "The remaining notes are on the crystal's structure and ground state.", "The crystal's relaxation began in space group P2_1/m with 14 atoms in the primitive cell, and didn't keep that symmetry.", "The electrons with a U may settle in several states, and this is the lowest that a search found in this cell."]}, "run_times": {"this_property": ["Our DFT code, r²SCAN+U+rVV10 single point with density of states (14 atoms, 60 k-points, 630-point k-mesh for the density of states, spin-polarised): 12 min on 16 vCPUs (Intel Xeon)."]}}